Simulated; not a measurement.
{"formula": "La4GePSe2", "space_group": "P2/m", "property": "orbital make-up of the electronic states", "method": {"name": "r²SCAN+rVV10, with Löwdin's projections of the states", "program": "our DFT code", "known_error": "In our tests on 61 crystals, our DFT code and VASP agreed within 0.05 eV on a centre and 1 point on a share nine times in ten, but another choice of orbitals often changes a share by 10 to 60% of itself, and typically moves a centre by 0.1 eV, or by 0.3 for an early metal's d and 0.7 for a metal's p."}, "notes": ["Our DFT code projects the states on free atoms' orbitals, made orthogonal by Löwdin's method, and our own script averages over energy, so counts and shares are approximate.", "A shell's centre is the mean energy of the middle 80% of its filled states, over all its element's atoms, and its marks are the means around their 10% and 90% points. Its count includes its share of the bonds, so a formally empty shell has one too.", "Energies are from the Fermi level, and states are counted down to −12 eV, or −17 for La 5d, Ge 4s, Ge 4p, P 3p and Se 4p. A shell may have gaps between its marks, so its centre is a mean and needn't be a level. Weight in a distant band can pull a mark far out, and the centre too.", "Densities of states are of both spins, and are converged to about 5%, except beside narrow peaks and in dips. Those at the Fermi level are averaged over about 0.1 eV, so beside a steep edge they take in its tail.", "The rest of the states lies in shells that aren't named, such as most elements' outer s, or in no orbital, as between the atoms. Most metals' empty p shells aren't projected on, so their neighbours' counts and shares take in part of that weight.", "The d shell of La is wide enough to take in part of the neighbours' states, so its weight in the filled states and at the Fermi level can be too high.", "The f shell of La is empty in the free atom, so its count is mixed in from other states, and its weight in the filled states and at the Fermi level depends much on the projection.", "These states are calculated without spin–orbit coupling, which would split Se 4p."], "values": {"filled_shells": {"La 5d": {"electrons_per_atom": 2.0, "centre_eV": null, "lower_mark_eV": null, "upper_mark_eV": -0.7}, "La 4f": {"electrons_per_atom": 0.2, "centre_eV": -2.11, "lower_mark_eV": -4.6, "upper_mark_eV": -0.5}, "Ge 4s": {"electrons_per_atom": 1.3, "centre_eV": -7.59, "lower_mark_eV": -7.7, "upper_mark_eV": -7.0}, "Ge 4p": {"electrons_per_atom": 3.0, "centre_eV": -1.28, "lower_mark_eV": -2.0, "upper_mark_eV": -0.9}, "P 3p": {"electrons_per_atom": 3.8, "centre_eV": -2.47, "lower_mark_eV": -3.2, "upper_mark_eV": -2.1}, "Se 4p": {"electrons_per_atom": 4.5, "centre_eV": -3.98, "lower_mark_eV": -4.5, "upper_mark_eV": -3.1}}, "states_at_the_fermi_level_per_eV_per_atom": 0.27, "mean_states_per_eV_per_atom_in_ranges_from_the_fermi_level": {"−1.5 to 0 eV": 0.53, "−0.3 to 0 eV": 0.23, "0 to 0.3 eV": 0.37, "0 to 1.5 eV": 0.63}, "shares_at_the_fermi_level_percent": {"La 5d": 73, "La 4f": 11, "Ge 4p": 6, "Se 4p": 4, "P 3p": 2, "the rest": 4}, "states_at_the_fermi_level_per_eV_per_atom_of_its_element": {"La 5d": 0.4, "La 4f": 0.058, "Ge 4s": 0.001, "Ge 4p": 0.13, "P 3p": 0.048, "Se 4p": 0.047}}, "structure": {"cell": {"a": 7.492, "b": 4.331, "c": 7.529, "beta": 109.44}, "sites": [["La", "2m", 0.2558, 0, 0.7641], ["La", "2n", 0.2478, 0.5, 0.239], ["Ge", "1a", 0, 0, 0], ["P", "1e", 0.5, 0.5, 0], ["Se", "1f", 0, 0.5, 0.5], ["Se", "1g", 0.5, 0, 0.5]], "relaxed_in": "r²SCAN+rVV10", "starting_structure": "a calculated one from the Alexandria database"}, "ground_state": {"method": "r²SCAN+rVV10", "program": "our DFT code", "energy_above_hull_meV_per_atom": 0, "magnetic_order": "none"}, "notes_on_the_results": {"notes": ["Part of La 5d lies far down, among the s bands, which pull its lower mark down to −8.0 eV, and can pull its centre too, which comes out at −2.79 eV, so neither is given as a value.", "Within 1.5 eV of the Fermi level the density of states, per eV and atom and averaged over about 0.1 eV, is highest (1.47) at −1.30 eV. It stays above half of that from −1.53 to −1.02 eV, which reaches beyond those 1.5 eV. Within 1.5 eV of the Fermi level it is lowest (0.089) at −0.65 eV."]}, "run_times": {"this_property": ["Our DFT code, r²SCAN+rVV10 single point with density of states (8 atoms, 200 k-points, 1,500-point k-mesh for the density of states): 42 s on 16 vCPUs (AMD EPYC)."]}}